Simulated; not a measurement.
{"formula": "Ti2FeNiIr2Ga2", "space_group": "P-4m2", "property": "relaxed structure and formation energy", "method": {"name": "r²SCAN", "program": "dft", "known_error": "On magnetic metals in our tests, it missed measured formation enthalpies by 0.08 eV per atom and volumes by 2% on average. Its competing phases and elements may have used any of our builds. Put on one zero, their energies agreed within 0.13 meV per atom in nine of ten, but about one magnetic run in fifty ended in another state."}, "notes": ["A learned potential took the relaxation's first steps, and DFT finished it. No distortion of lower symmetry was looked for, except any that an order of spins or orbitals brings, so the crystal may be unstable against one.", "The values with spin–orbit coupling rest on a further run, with no atom moved and the spins started along c. All the others leave it out.", "The hull is built from a list of measured and predicted phases of these elements, in the same method. Most of those were relaxed by a learned potential and then loosely by DFT, which in a few left the potential's cell as it was.", "In our tests the cohesive energies of 22 transition metals missed by 0.4 eV per atom on average, and a compound carries its elements' errors in proportion.", "The states at the Fermi level are averaged over about 0.1 eV.", "A label such as Ir1 counts that element's sites, in the structure's order.", "Our list of phases has no other structure of this formula, so none was compared.", "r²SCAN puts the magnetic metals Cr, Fe and Co too low in energy beside many of their compounds, so one that has been made can seem unstable, most of all where that element is among its competing phases. In our tests, the formation energies of CoSb, Co₂P, Zr₂Co, HfCo₂, FeGe, FeSi and Cr₃Si lay about 0.1 to 0.2 eV per atom above measured ones, but those of Pt's alloys with Cr or Fe (CrPt₃, FePt, FePt₃ and Fe₃Pt) lay about as far below.", "r²SCAN can give a metal moments that are too large, or that the real one lacks, and can choose the wrong order."], "values": {"formation_energy_eV_per_atom": -0.657, "energy_above_hull_meV_per_atom": 31, "cohesive_energy_eV_per_atom": 5.48, "band_gap_eV": 0.0, "states_at_fermi_level_per_eV_per_atom": 0.45, "unenhanced_sommerfeld_coefficient_mJ_per_K2_per_mol_of_atoms": 1.07, "density_g_per_cm3": 11.26, "volume_Å3_per_atom": 13.53, "magnetic_order": "antiferromagnetic", "kind_of_order_is_decided_in_this_method": true, "net_moment_μB_per_formula_unit": 0.0, "formation_energy_with_spin_orbit_eV_per_atom": -0.649, "band_gap_with_spin_orbit_eV": 0.0, "states_at_fermi_level_with_spin_orbit_per_eV_per_atom": 0.45, "dimensions_of_bonding": 3, "is_polar": false, "nearest_neighbours_Å": {"Ti–Fe": 2.59, "Ti–Ir": 2.59, "Fe–Ga": 2.6, "Ir–Ga": 2.6, "Ni–Ga": 2.6}, "neighbours": {"Ti": "2 Fe at 2.59 Å, 4 Ir (2 at 2.59 and 2 at 2.61 Å), 2 Ni at 2.61 Å and 6 Ga (1 at 2.94, 1 at 2.98 and 4 at 3.02 Å)", "Fe": "4 Ti at 2.59 Å, 4 Ga at 2.60 Å and 6 Ir (2 at 2.96 and 4 at 3.02 Å)", "Ni": "4 Ga at 2.60 Å, 4 Ti at 2.61 Å and 6 Ir (2 at 2.96 and 4 at 3.02 Å)", "Ir1": "4 Ti at 2.59 Å, 4 Ga at 2.60 Å, 2 Ni at 2.96 Å and 4 Fe at 3.02 Å", "Ir2": "4 Ga at 2.60 Å, 4 Ti at 2.61 Å, 2 Fe at 2.96 Å and 4 Ni at 3.02 Å", "Ga": "2 Fe at 2.60 Å, 4 Ir at 2.60 Å, 2 Ni at 2.60 Å and 6 Ti (1 at 2.94, 1 at 2.98 and 4 at 3.02 Å)"}, "lowest_mixture_of_other_formulas": [{"formula": "Ti3NiIr2Ga3", "space_group": "P-62m", "share_of_atoms": 0.422, "formation_energy_eV_per_atom": -0.806, "structure_is_from": "OQMD"}, {"formula": "Ir2TiGa", "space_group": "I4/mmm", "share_of_atoms": 0.312, "formation_energy_eV_per_atom": -0.874, "structure_is_from": "OQMD"}, {"formula": "Fe8Ni", "space_group": "I4/mmm", "share_of_atoms": 0.141, "formation_energy_eV_per_atom": -0.044, "structure_is_from": "Alexandria"}, {"formula": "Ni2TiGa", "space_group": "Fm-3m", "share_of_atoms": 0.125, "formation_energy_eV_per_atom": -0.555, "structure_is_from": "the Materials Project"}], "energy_above_that_mixture_meV_per_atom": 31}, "structure": {"cell": {"a": 4.278, "c": 5.915}, "sites": [["Ti", "2g", 0, 0.5, 0.2466], ["Fe", "1a", 0, 0, 0], ["Ni", "1c", 0.5, 0.5, 0.5], ["Ir", "1b", 0.5, 0.5, 0], ["Ir", "1d", 0, 0, 0.5], ["Ga", "2g", 0, 0.5, 0.7501]], "relaxed_in": "r²SCAN", "before_relaxation": {"source": "a calculated one from the Open Quantum Materials Database", "space_group": "P-4m2", "cell": {"a": 4.256, "c": 6.024}, "sites": [["Ti", "2g", 0, 0.5, 0.2489], ["Fe", "1a", 0, 0, 0], ["Ni", "1c", 0.5, 0.5, 0.5], ["Ir", "1b", 0.5, 0.5, 0], ["Ir", "1d", 0, 0, 0.5], ["Ga", "2g", 0, 0.5, 0.7498]]}}, "notes_on_the_results": {"notes": ["The formation energy is relative to ω-Ti (lower in r²SCAN than its usual form), ferromagnetic bcc Fe, ferromagnetic fcc Ni, fcc Ir and α-Ga."]}, "run_times": {"relaxation_and_ground_state": ["The learned potential PET-OMat, first guess at the structure, which DFT may not use (8 atoms): 18 s on 4 vCPUs (AMD EPYC).", "r²SCAN single point, 8 runs (8 atoms, spin-polarised): from 41 s (96 k-points) to 4.8 min (400 k-points, light settings) on 4 vCPUs (AMD EPYC), summing to 26 min.", "r²SCAN relaxation, 6 runs (spin-polarised): from 18 s (8 atoms, 294 k-points, 7 steps) to 3.0 min (32 atoms, 256 k-points, 4 steps) on 16 vCPUs (AMD EPYC), summing to 7.2 min.", "r²SCAN single point, 13 runs: from 7 s (8 atoms, 392 k-points, light settings) to 77 s (8 atoms, 1,024 k-points, spin-polarised) on 4 vCPUs (AMD EPYC), summing to 7.2 min.", "r²SCAN single point, 10 runs (spin-polarised): from 23 s (16 atoms, 196 k-points, light settings) to 2.4 min (32 atoms, 256 k-points) on 16 vCPUs (AMD EPYC), summing to 9.1 min.", "r²SCAN relaxation (16 atoms, 200 k-points, spin-polarised, 11 steps): 6.1 min on 16 vCPUs (AMD EPYC).", "r²SCAN single point with band energies (16 atoms, 432 k-points, bands at 112 k-points, spin-polarised): 76 s on 16 vCPUs (AMD EPYC).", "r²SCAN single point with density of states (16 atoms, 5×5×5 k-mesh, 10×10×10 k-mesh for the density of states, spin-polarised): 57 s on 16 vCPUs (AMD EPYC).", "r²SCAN+SOC single point with density of states (16 atoms, 5×5×5 k-mesh, 10×10×10 k-mesh for the density of states): 64 s on 16 vCPUs (AMD EPYC).", "Together these used 9.1 vCPU-hours."]}}